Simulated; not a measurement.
{"formula": "NiPtCu2", "space_group": "C2/m", "property": "electric field gradients and quadrupole couplings", "method": {"name": "r²SCAN", "program": "our DFT code", "known_error": "These runs use our DFT code's usual PAW data, as the ground state did."}, "notes": ["The gradients are for atoms at rest. Vzz is the tensor's principal value of largest size. A coupling is the size of eQVzz/h, for the isotope's tabulated quadrupole moment Q (Stone, IAEA, INDC(NDS)-0833, 2021).", "Spin–orbit coupling is left out, which can move the gradients at and beside Pt. In our tests it moved some heavy elements' by next to nothing, and Bi's in Bi₂Se₃ by over half.", "We haven't compared a gradient at Pt with measurement, so the known error doesn't cover it.", "The gradients are those of the magnetic state, whose order, uneven filling of the orbitals or slight distortion can give a site a gradient or an asymmetry that the structure's symmetry forbids. Where it makes a site's atoms differ, the largest is given. An NQR line leaves out the hyperfine field of that order, which would split it."], "caution": "Some of these results are doubtful; see the notes after them.", "values": {"sites": {"Ni": {"Vzz_1e21_V_per_m2": -4.77, "asymmetry": 0.12, "isotope": "61Ni", "quadrupole_coupling_size_MHz": 18.7, "highest_NQR_line_MHz": 9.36}, "Pt": {"Vzz_1e21_V_per_m2": 6.03, "asymmetry": 0.87, "Vzz_axis": "at 33° to its shortest bond (to Ni)"}, "Cu": {"Vzz_1e21_V_per_m2": -1.55, "asymmetry": 0.31, "isotope": "63Cu", "quadrupole_coupling_size_MHz": 8.27, "highest_NQR_line_MHz": 4.2}}}, "structure": {"cell": {"a": 8.574, "b": 2.646, "c": 4.416, "beta": 101.49}, "sites": [["Ni", "2a", 0, 0, 0], ["Pt", "2d", 0, 0.5, 0.5], ["Cu", "4i", 0.2539, 0, 0.7611]], "relaxed_in": "r²SCAN", "starting_structure": "a calculated one from the Alexandria database"}, "ground_state": {"method": "r²SCAN", "program": "our DFT code", "energy_above_hull_meV_per_atom": 43, "magnetic_order": "antiferromagnetic", "kind_of_order_is_decided_in_this_method": false}, "notes_on_the_results": {"notes": ["By Löwdin's projections in our DFT code, Pt's d orbitals hold 9.12 electrons, and dxy + dx²−y² − (dxz + dyz)/2 − dz² is +0.05, with z along the axis of Vzz. These counts move charge from anions to cations, so they compare only between sites with like neighbours, and to about 0.03 electron. A positive imbalance makes Vzz more positive, but uneven p orbitals, which aren't counted, often outweigh it.", "The gradient at Pt is what is left of large parts that cancel.", "The gradient at Ni is less sure than the known error says. In our repeats of gradients over 0.3 × 10²¹ V/m² that passed our other checks, our DFT code's and VASP's sizes differed by over a quarter at 17 of 48 sites of Ni, against 4% of the sites of most other elements.", "At Ni and Cu, a coarser mesh of k-points may change the gradient by up to a quarter, or by 0.04 × 10²¹ V/m² where it is small.", "Where the asymmetry is near 1, Vzz's sign and axis say little.", "The remaining notes are on the crystal's structure and ground state.", "The magnetic order is undecided, since the lowest states are too close to rank with confidence. Only some starts reach its moments, and DFT often gives such a metal moments that the real one lacks, so this one's may not be real."]}, "run_times": {"this_property": ["Our DFT code, r²SCAN single point with electric field gradients (8 atoms, 4,104 k-points, spin-polarised): 99 s on 60 vCPUs (Intel Xeon).", "Our DFT code, r²SCAN single point with electric field gradients on a coarser k-mesh as a check (8 atoms, 2,080 k-points, spin-polarised): 4.0 min on 16 vCPUs (Intel Xeon).", "Our DFT code, r²SCAN single point (8 atoms, 2,250 k-points, spin-polarised): 2.8 min on 16 vCPUs (AMD EPYC).", "Together these used 3.5 vCPU-hours."]}}